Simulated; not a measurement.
{"formula": "SrCd2P2", "space_group": "P-3m1", "property": "band gap", "method": {"name": "HSE06, without phonons or spin–orbit coupling, but for the values that name the coupling", "program": "dft", "known_error": "In our tests on 150 semiconductors to which it gave 1 to 4 eV, HSE06 missed the measured gap by 0.3 eV on average, and was up to about 1 eV too narrow in ionic ones."}, "values": {"band_gap_eV": 1.48, "gap_type": "direct", "valence_top_at": "Γ", "conduction_bottom_at": "Γ", "least_direct_gap_eV": 1.48, "band_gap_with_spin_orbit_eV": 1.46}, "structure": {"cell": {"a": 4.355, "c": 7.301}, "sites": [["Sr", "1a", 0, 0, 0], ["Cd", "2d", "1/3", "2/3", 0.3652], ["P", "2d", "1/3", "2/3", 0.7457]], "relaxed_in": "r²SCAN", "starting_structure": "a calculated one from the Materials Project"}, "measured": ["The measured band gap is 1.29 eV, a direct gap, at 298 K, by photoluminescence, on a powder, taken here to be of the form with space group P-3m1 (Pike et al., Chemistry of Materials, 2025).", "A measured gap includes the effects of vibrations and of spin–orbit coupling, which usually narrow it, and an optical one is lower again by the exciton's binding. Where the gap is indirect, a value that isn't said to be direct or indirect may be the lowest direct gap."], "ground_state": {"method": "r²SCAN", "program": "dft", "energy_above_hull_meV_per_atom": 0, "band_gap_eV": 1.22, "magnetic_order": "none"}, "notes_on_the_results": {"notes": ["The gap with spin–orbit coupling is HSE06's, less the 0.02 eV that the coupling takes from the gap in r²SCAN on this structure."]}, "run_times": {"this_property": ["HSE06 single point with band energies (5 atoms, 144 k-points, bands at 1 k-point): 13 s on 16 vCPUs (AMD EPYC).", "r²SCAN+SOC single point with band energies (5 atoms, 108 k-points, with a search for the band edges over many further k-points): 4 s on 16 vCPUs (AMD EPYC).", "Together these used 4.5 vCPU-minutes.", "Of these, the runs added for a study of the band edges with spin–orbit coupling (methods run: r²SCAN+SOC) used 64 vCPU-seconds.", "A calculation may also rest on runs that weren't added for it."]}}